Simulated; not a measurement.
{"formula": "TiRh5", "space_group": "Cmmm", "property": "Bader charges", "method": {"name": "r²SCAN, with Bader's analysis of the density", "program": "our DFT code", "known_error": "In our tests on over 100 crystals, our DFT code's and VASP's mean charges of an element differed by 0.01 e in the median, and by about 0.3 e at most, in perchlorates, where our DFT code's match a calculation with all the electrons."}, "notes": ["Sites are numbered by element in the order of the structure's list, and are given only where an element's atoms differ by 0.05 e or more.", "A Bader charge is not an oxidation state: in a salt it's usually smaller, and in an alloy it also counts how the atoms share the space.", "Our own script averages the atoms' charges, and gives any maximum of the density on a bond between two like atoms of a non-metal or metalloid to those atoms.", "Electrons between the atoms, as in an electride, count as an atom's unless the density has a maximum there."], "structure": {"cell": {"a": 3.801, "b": 11.494, "c": 3.817}, "sites": [["Ti", "2a", 0, 0, 0], ["Rh", "2c", 0.5, 0, 0.5], ["Rh", "4i", 0, 0.3361, 0], ["Rh", "4j", 0, 0.1674, 0.5]], "relaxed_in": "r²SCAN", "starting_structure": "a calculated one from the Alexandria database"}, "values": {"mean_charges_e": {"Ti": 1.56, "Rh": -0.31}, "charges_of_unlike_sites_e": {"Rh1": -0.44, "Rh2": -0.28, "Rh3": -0.28}, "mean_basin_volumes_Å3": {"Ti": 8.8, "Rh": 14.9}}, "ground_state": {"method": "r²SCAN", "program": "our DFT code", "energy_above_hull_meV_per_atom": 23, "magnetic_order": "none"}, "run_times": {"this_property": ["Our DFT code, r²SCAN single point with Bader charges (6 atoms, 972 k-points): 19 s on 4 vCPUs (AMD EPYC)."]}}